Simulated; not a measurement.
{"formula": "CaNi2", "space_group": "Fd-3m", "property": "shifts of the vibrations at Γ with pressure", "method": {"name": "harmonic modes at Γ, from force constants by displacements in r²SCAN, in cells with 2% less and more volume, with the shape and atoms relaxed, in the same magnetic order", "program": "The DFT code, with our own scripts for the modes and their slopes", "known_error": "In our only test on a metal, Sb, the slope was nearly twice the measured one, while in 14 insulators without moments, half of 62 measured slopes, all under 10 cm⁻¹ per GPa, were met within 0.4."}, "notes": ["A Grüneisen parameter is −d ln ν/d ln V, and a slope is that times the frequency over the bulk modulus, both at zero pressure and 0 K.", "In our tests, two codes' Grüneisen parameters differed by up to 0.15 for lines above 170 cm⁻¹, and mostly by up to 0.4 for those from 90 to 150, and none under 90 was compared. For a line near 90 cm⁻¹ that pressure softens fast, they were −5.9 and −4.4.", "In our tests on 20 non-magnetic metals in r²SCAN, 1.5 times the k-points along each axis changed the highest line's Grüneisen parameter by 3% or less in 18, and by 10 and 14% in the other two.", "The k-points can move a metal's low modes far: in our tests a denser mesh raised one by half in one metal, and made a large imaginary one real in another."], "caution": "Some of these results are doubtful; see the notes after them.", "structure": {"origin_choice": 2, "cell": {"a": 7.12}, "sites": [["Ca", "8a", 0.125, 0.125, 0.125], ["Ni", "16d", 0.5, 0.5, 0.5]], "relaxed_in": "r²SCAN", "starting_structure": "a calculated one from the Materials Project"}, "values": {"highest_mode_slope_cm-1_per_GPa": 2.1, "highest_mode_gruneisen_parameter": 0.87, "least_gruneisen_parameter_of_modes_from_50_cm-1": 0.4, "modes": [{"frequency_cm-1": 144, "symmetry": "T1u", "allowed_in": "infrared", "gruneisen_parameter": 2.4, "slope_cm-1_per_GPa": 3.5, "kinetic_energy_and_motion": "Ni 65%, Ca 35%"}, {"frequency_cm-1": 168, "symmetry": "T2u", "allowed_in": "neither Raman nor infrared", "gruneisen_parameter": 0.4, "slope_cm-1_per_GPa": 0.7, "kinetic_energy_and_motion": "Ni 100%"}, {"frequency_cm-1": 171, "symmetry": "Eu", "allowed_in": "neither Raman nor infrared", "gruneisen_parameter": 2.16, "slope_cm-1_per_GPa": 3.7, "kinetic_energy_and_motion": "Ni 100%"}, {"frequency_cm-1": 216, "symmetry": "T1u", "allowed_in": "infrared", "gruneisen_parameter": 2.09, "slope_cm-1_per_GPa": 4.5, "kinetic_energy_and_motion": "Ni 60%, Ca 40%"}, {"frequency_cm-1": 231, "symmetry": "A2u", "allowed_in": "neither Raman nor infrared", "gruneisen_parameter": 3.15, "slope_cm-1_per_GPa": 7.3, "kinetic_energy_and_motion": "Ni 100%"}, {"frequency_cm-1": 236, "symmetry": "T2g", "allowed_in": "Raman", "gruneisen_parameter": 0.87, "slope_cm-1_per_GPa": 2.1, "kinetic_energy_and_motion": "Ca 100%"}], "bulk_modulus_GPa": 100}, "ground_state": {"method": "r²SCAN", "program": "dft", "energy_above_hull_meV_per_atom": 0, "magnetic_order": "ferromagnetic", "kind_of_order_is_decided_in_this_method": false}, "notes_on_the_results": {"notes": ["If it's really a metal, free electrons largely hide the infrared lines.", "A separate calculation of its harmonic spectrum, by frozen waves, found no imaginary mode at its own wavevectors.", "The remaining notes are on the crystal's structure and ground state.", "The magnetic order is undecided, since the lowest states are too close to rank with confidence. DFT often gives a metal weak moments that the real one lacks, so this one's may not be real."]}, "run_times": {"this_property": ["r²SCAN relaxation in a fixed cell, 3 runs (6 atoms, 1,024 k-points, spin-polarised, 1 step): 6 to 7 s each on 16 vCPUs (AMD EPYC), summing to 19 s.", "r²SCAN finite-difference Γ-point phonons with their ground state, 3 runs (6 atoms, 1,024 k-points, spin-polarised): 47 s to 2.1 min each on 16 vCPUs, summing to 4.0 min.", "Together these used 68 vCPU-minutes."]}}